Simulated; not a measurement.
{"formula": "CdC4O4·2H2O", "space_group": "P2_1/c", "property": "band gap", "method": {"name": "HSE06, without phonons or spin–orbit coupling, but for the values that name the coupling", "program": "dft", "known_error": "In our tests on crystals other than halides to which it gave 4 to 6 eV, HSE06 missed 14 measured band gaps by 0.4 eV on average, nearly always too narrow, and 28 edges of absorption by as much, either way."}, "structure": {"cell": {"a": 8.256, "b": 11.976, "c": 6.132, "beta": 104.84}, "sites": [["Cd", "4e", 0.23, 0.1308, 0.1912], ["H", "4e", 0.0456, 0.5572, 0.7717], ["H", "4e", 0.2378, 0.5953, 0.8245], ["H", "4e", 0.257, 0.14, 0.6638], ["H", "4e", 0.4289, 0.1893, 0.623], ["C", "4e", 0.1591, 0.6561, 0.3364], ["C", "4e", 0.2263, 0.5446, 0.3172], ["C", "4e", 0.3192, 0.704, 0.3225], ["C", "4e", 0.3847, 0.5921, 0.2996], ["O", "4e", 0.0275, 0.6996, 0.3618], ["O", "4e", 0.1619, 0.5316, 0.8247], ["O", "4e", 0.1731, 0.055, 0.8202], ["O", "4e", 0.3027, 0.1958, 0.5744], ["O", "4e", 0.3756, 0.6987, 0.831], ["O", "4e", 0.4822, 0.0515, 0.2256]], "relaxed_in": "r²SCAN+rVV10", "starting_structure": "a measured one from the Crystallography Open Database"}, "values": {"band_gap_eV": 4.11, "gap_type": "direct", "valence_top_at": "Γ", "conduction_bottom_at": "Γ", "least_direct_gap_eV": 4.11, "band_gap_with_spin_orbit_eV": 4.11}, "ground_state": {"method": "r²SCAN+rVV10", "program": "dft", "energy_above_hull_meV_per_atom": 207, "band_gap_eV": 3.07, "magnetic_order": "none"}, "notes_on_the_results": {"notes": ["Spin–orbit coupling doesn't change the gap in r²SCAN on this structure, and so is taken not to change HSE06's."]}, "run_times": {"this_property": ["HSE06 single point with band energies (60 atoms, 12 k-points, bands at 8 k-points): 1.7 min on 16 vCPUs (Intel Xeon).", "r²SCAN single point, 2 runs (60 atoms): 9 s (20 k-points) and 40 s (90 k-points) on 16 vCPUs (Intel Xeon).", "r²SCAN single point with band energies, 3 runs (60 atoms, 20 k-points): from 20 s (bands at 20 k-points) to 49 s (bands at 75 k-points) on 16 vCPUs (Intel Xeon), summing to 1.9 min.", "r²SCAN+SOC single point with band energies (60 atoms, 20 k-points, with a search for the band edges over many further k-points): 58 s on 16 vCPUs (Intel Xeon).", "Together these used 86 vCPU-minutes.", "Of these, the runs added for a study of the band edges with spin–orbit coupling (methods run: r²SCAN, r²SCAN+SOC) used 59 vCPU-minutes.", "A calculation may also rest on runs that weren't added for it."]}}